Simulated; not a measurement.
{"formula": "Ba4P2O", "space_group": "Cmce", "property": "electric field gradients and quadrupole couplings", "method": {"name": "r²SCAN+rVV10", "program": "dft", "known_error": "In our tests on 74 crystals, 83 quadrupole couplings of various elements lay typically 10% from the measured ones, and within 25% four times in five, though small ones can be far off."}, "notes": ["The gradients are for atoms at rest. Vzz is the tensor's principal value of largest size. A coupling is the size of eQVzz/h, for the isotope's tabulated quadrupole moment Q (Stone, IAEA, INDC(NDS)-0833, 2021). A site's number counts its element's sites in the structure's order.", "The remaining notes are on the crystal's structure and ground state.", "The gap in r²SCAN+rVV10 is typically 20 to 30% too narrow, by our tests."], "values": {"sites": {"Ba1": {"Vzz_1e21_V_per_m2": -17.8, "asymmetry": 0.11, "isotope": "137Ba", "quadrupole_coupling_size_MHz": 102, "highest_NQR_line_MHz": 50.9}, "Ba2": {"Vzz_1e21_V_per_m2": -10.7, "asymmetry": 0.36, "isotope": "137Ba", "quadrupole_coupling_size_MHz": 61.2, "highest_NQR_line_MHz": 31.3}, "P": {"Vzz_1e21_V_per_m2": -2.4, "asymmetry": 0.23}, "O": {"Vzz_1e21_V_per_m2": 4.26, "asymmetry": 0.05, "Vzz_axis": "at 89° to its shortest bond (to Ba)", "isotope": "17O", "quadrupole_coupling_size_MHz": 2.64, "highest_NQR_line_MHz": 0.791}}}, "structure": {"cell": {"a": 7.13, "b": 16.552, "c": 7.447}, "sites": [["Ba", "8e", 0.25, 0.0178, 0.25], ["Ba", "8f", 0, 0.1763, 0.9414], ["P", "8f", 0, 0.1351, 0.5214], ["O", "4a", 0, 0, 0]], "relaxed_in": "r²SCAN+rVV10", "starting_structure": "a calculated one from the Materials Project"}, "ground_state": {"method": "r²SCAN+rVV10", "program": "dft", "energy_above_hull_meV_per_atom": 0, "magnetic_order": "none"}, "notes_on_the_results": {"notes": ["By Löwdin's projections, O's p orbital along the axis of Vzz holds 1.62 electrons, and the two across it 1.68 each on average. These counts move charge from anions to cations, so they compare only between sites with like neighbours, and to about 0.03 electron. So small an imbalance says little about the gradient."]}, "run_times": {"this_property": ["r²SCAN+rVV10 single point with electric field gradients (14 atoms, 96 k-points): 13 s on 4 vCPUs (AMD EPYC).", "r²SCAN+rVV10 single point (14 atoms, 96 k-points): 16 s on 4 vCPUs (AMD EPYC).", "Together these used 1.9 vCPU-minutes."]}}